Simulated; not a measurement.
{"title": "Cu dissolved in Hf", "series": ["Cu in elemental metals, between the sites", "Cu in elemental metals, on the host's site", "Guests in Hf, between the sites", "Guests in Hf, on the host's site"], "method": "Plane-wave PAW DFT in our DFT code, in a neutral periodic cell of the ideal crystal, of fixed size, at 0 K, with no zero-point energy or spin–orbit coupling. The learned potential PET-MAD-S 1.6 proposed starting structures, and gives none of the values. r²SCAN relaxed them with quicker settings: a 2×2×2 k-mesh, a smearing of 0.2 eV, coarser grids, larger cores for a host's late metals, and plane waves that fade out around 390 eV. r²SCAN's energies are single points at those structures, on a 5×5×5 mesh (interpolated from a coarser one) with that cutoff at 450 eV and a search for lower electronic and magnetic states, and are extrapolated from a smearing of 0.1 eV to none. PBEsol, RPBE and optB86b-vdW gave single points on the coarse mesh, with spin only where r²SCAN has moments and with those structures stretched to each one's own lattice, and take r²SCAN's correction for the mesh.", "definitions": "A solution energy is that of putting one guest atom in the crystal, and is positive where that costs energy. The guest comes from face-centred cubic Cu. A removed host atom joins the host. A relaxation volume is by how much the defect would swell the crystal at a fixed shape (which the bulk modulus also assumes), from the cell's pressure. The strain energy is roughly what that swelling would take off the solution energy, and hasn't been taken off. A route's highest saddle includes the making of any vacancy, and so is its activation energy in equilibrium, along its easiest direction. Routes and sites that aren't listed aren't compared, and may be lower.", "known_errors": "These solution energies haven't been checked against measurements. Fast diffusers' activation energies in Ti and Zr were on average 24% off the measured ones. That misses our mark for the values. In metals, solutes' activation energies by vacancies were on average 6% off the measured ones, and their differences 74%. That misses our mark for the differences. In tests, a final mesh 1.6 times as dense moved 9 solution energies by 0.03 eV on average (0.9% of their size, and 0.06 eV at most). Cells of twice the size moved 15 solution energies by 0.05 eV on average (1.4% of their size, and 0.19 eV at most). VASP in our DFT code's place moved 9 solution energies by 0.01 eV on average (0.3% of their size, and 0.03 eV at most).", "doubts": ["Some of these results are doubtful; see the notes after them."], "host": {"name": "Hf", "structure": "hexagonal close-packed", "space_group": "P6_3/mmc (194)", "r²SCAN lattice constants, Å": [3.199, 3.199, 5.047], "r²SCAN bulk modulus, GPa": 110, "supercell": "96 sites, at least 12.79 Å from their images"}, "sites": {"on the Hf site": {"solution energy, eV": {"r²SCAN": 0.67, "PBEsol": 0.54, "RPBE": 0.51, "optB86b-vdW": 0.5}, "agreement": "r²SCAN, PBEsol, RPBE and optB86b-vdW put it from 0.50 to 0.67 eV, a spread of 25% of r²SCAN's value.", "in r²SCAN": {"guest's nearest atoms' distances, Å": {"Hf": [3.06, 3.06, 3.06, 3.07, 3.07, 3.07, 3.15, 3.15, 3.15, 3.16, 3.17, 3.17]}, "guest's moment, μB": 0.0, "relaxation volume, Å³": -10.3, "those distances in the perfect crystal, Å": {"Hf": [3.13, 3.13, 3.13, 3.13, 3.13, 3.13, 3.2, 3.2, 3.2, 3.2, 3.2, 3.2]}, "guest's distance from the site, Å": 0.01, "largest move of a host atom, Å": 0.07, "strain energy of the fixed cell, eV": 0.02, "atoms around the guest (x y z from it, Å)": "Hf -1.57 -0.89 -2.47; Hf 1.56 -0.90 -2.47; Hf 0.00 1.82 -2.47; Hf -1.57 -0.90 2.48; Hf 1.57 -0.90 2.49; Hf 0.00 1.82 2.48; Hf 1.54 -2.75 0.01; Hf -1.54 -2.75 0.00; Hf 3.15 0.05 0.01; Hf -3.16 0.05 0.01; Hf 1.61 2.73 0.01; Hf -1.62 2.72 0.00"}}, "added, as an interstitial": {"solution energy, eV": {"r²SCAN": 2.16, "PBEsol": 2.17, "RPBE": 2.12, "optB86b-vdW": 2.16}, "agreement": "r²SCAN, PBEsol, RPBE and optB86b-vdW put it from 2.12 to 2.17 eV, a spread of 2% of r²SCAN's value.", "in r²SCAN": {"form": "The guest lies off the sites, 1.87 Å from the nearest.", "guest's nearest atoms' distances, Å": {"Hf": [2.4, 2.4, 2.5, 2.52, 2.71, 2.71]}, "guest's moment, μB": 0.0, "relaxation volume, Å³": 17.9, "atoms around the guest (x y z from it, Å)": "Hf -1.70 0.46 1.64; Hf 0.41 1.68 -1.67; Hf 2.04 0.36 1.40; Hf -1.36 -1.57 -1.42; Hf 0.29 -2.36 1.29; Hf 1.88 -1.44 -1.32; Hf 0.23 3.02 1.13; Hf -2.77 1.30 -1.16", "strain energy of the fixed cell, eV": 0.05}}}, "compared": {"lowest of these sites": {"r²SCAN": "Hf site", "PBEsol": "Hf site", "RPBE": "Hf site", "optB86b-vdW": "Hf site"}, "each route's highest saddle over the guest on its lowest site, eV": {"as an interstitial": {"r²SCAN": 1.94, "PBEsol": 2.07, "RPBE": 2.11, "optB86b-vdW": 2.11}, "by vacancies": {"r²SCAN": 3.24, "PBEsol": 3.08, "RPBE": 2.87, "optB86b-vdW": 3.0}}, "lowest of these routes": {"r²SCAN": "as an interstitial", "PBEsol": "as an interstitial", "RPBE": "as an interstitial", "optB86b-vdW": "as an interstitial"}}, "notes_on_the_results": {"doubts": ["The route as an interstitial has doubts, which its own record lists."]}, "run_times": ["r²SCAN relaxation of the perfect supercell, in our DFT code (96 atoms): 105 s on 16 vCPUs (AMD EPYC).", "r²SCAN single points at the full cutoff, on the fine mesh with a search for lower electronic states, and on the coarse mesh, in our DFT code, 5 runs (96 to 97 atoms): 726 to 1,714 s each on 32 vCPUs (AMD EPYC, Intel Xeon).", "single points in PBEsol, RPBE, optB86b-vdW, in our DFT code, 3 runs (96 to 97 atoms): 351 to 1,304 s each on 8 vCPUs (AMD EPYC).", "relaxations of a reference crystal or molecule in each functional, in our DFT code, 4 runs (1 to 2 atoms): 7 to 24 s each on 8 vCPUs (AMD EPYC).", "a search for single sites' forms with the learned potential PET-MAD-S 1.6, which only proposes structures (96 atoms): 82 s on 4 vCPUs (AMD EPYC).", "r²SCAN relaxations of one site, in our DFT code (96 atoms): 188 s on 8 vCPUs (AMD EPYC).", "a search for forms and paths with the learned potential PET-MAD-S 1.6, which only proposes structures (97 atoms): 371 s on 8 vCPUs (AMD EPYC).", "a stretch of the search for the lowest path, which is many r²SCAN relaxations and elastic bands, in our DFT code, 11 runs (97 atoms): 2 to 3,930 s each on 16 vCPUs (AMD EPYC)."]}